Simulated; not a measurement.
{"formula": "Li2CdZrSe4", "space_group": "P2/m", "property": "band gap", "method": {"name": "HSE06, without phonons or spin–orbit coupling, but for the values that name the coupling", "program": "dft", "known_error": "In our tests on 150 semiconductors to which it gave 1 to 4 eV, HSE06 missed the measured gap by 0.3 eV on average, and was up to about 1 eV too narrow in ionic ones."}, "notes": ["Coordinates of k are in the reciprocal axes of the conventional cell."], "values": {"band_gap_eV": 1.12, "gap_type": "indirect", "valence_top_at": "zone-boundary point k = (0.5, 0, −0.5)", "conduction_bottom_at": "Γ", "least_direct_gap_eV": 1.17, "least_direct_gap_at": "zone-boundary point k = (0.5, 0, −0.5)", "band_gap_with_spin_orbit_eV": 1.09}, "structure": {"cell": {"a": 6.82, "b": 3.901, "c": 6.879, "beta": 110.07}, "sites": [["Li", "1a", 0, 0, 0], ["Li", "1f", 0, 0.5, 0.5], ["Cd", "1e", 0.5, 0.5, 0], ["Zr", "1g", 0.5, 0, 0.5], ["Se", "2m", 0.2601, 0, 0.7422], ["Se", "2n", 0.2494, 0.5, 0.2676]], "relaxed_in": "r²SCAN", "starting_structure": "a calculated one from the Alexandria database"}, "ground_state": {"method": "r²SCAN", "program": "dft", "energy_above_hull_meV_per_atom": 59, "band_gap_eV": 0.73, "magnetic_order": "none"}, "notes_on_the_results": {"notes": ["The gap with spin–orbit coupling is HSE06's, less the 0.03 eV that the coupling takes from the gap in r²SCAN on this structure."]}, "run_times": {"this_property": ["HSE06 single point with band energies (8 atoms, 96 k-points, bands at 1 k-point): 19 s on 16 vCPUs (Intel Xeon).", "r²SCAN+SOC single point with band energies (8 atoms, 96 k-points, with a search for the band edges over many further k-points): 12 s on 16 vCPUs (Intel Xeon).", "Together these used 8.3 vCPU-minutes.", "Of these, the runs added for a study of the band edges with spin–orbit coupling (methods run: r²SCAN+SOC) used 3.2 vCPU-minutes.", "A calculation may also rest on runs that weren't added for it."]}}